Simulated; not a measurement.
{"formula": "InS", "space_group": "Pnnm", "property": "phonon-limited carrier mobility", "of": {"carriers": "electrons"}, "method": {"name": "Iterated Boltzmann equation with all phonons and electron–phonon matrix elements in PBEsol at the structure given, dipoles and quadrupoles included, on bands that our own script fitted to HSE06's, without spin–orbit coupling", "program": "ABINIT 10.8.3, and our DFT code for HSE06's bands", "known_error": "It leaves out defects, dopants and two-phonon scattering, and in our tests on ten mobilities it gave 0.7 to 3.2 times the measured value, and typically 1.7 times."}, "notes": ["The conductivity mass is the harmonic mean over three axes.", "Values without an axis are means over directions.", "The acoustic phonons' share is that of the resistivity's mean over directions, on the coarser mesh of wavevectors.", "The remaining notes are on the crystal's structure and ground state.", "The gap in r²SCAN is typically 20 to 30% too narrow, by our tests."], "structure": {"cell": {"a": 4.707, "b": 10.658, "c": 3.963}, "sites": [["In", "4g", 0.124, 0.1194, 0], ["S", "4g", 0.042, 0.6553, 0]], "relaxed_in": "r²SCAN", "starting_structure": "a calculated one from the Materials Project"}, "values": {"drift_mobility_300K_cm2_per_V_s": 100, "drift_mobility_by_axis_300K_cm2_per_V_s": {"a": 56, "b": 160, "c": 88}, "weighted_mobility_300K_cm2_per_V_s": 55, "diffusion_coefficient_300K_cm2_per_s": 2.6, "momentum_relaxation_time_300K_fs": 22, "acoustic_branches_share_of_resistance_to_nearest_5_percent": 10, "conductivity_mass_300K_in_electron_masses": 0.39, "conductivity_mass_by_axis_300K_in_electron_masses": {"a": 0.73, "b": 0.23, "c": 0.48}, "density_of_states_mass_of_all_valleys_300K_in_electron_masses": 0.67, "effective_density_of_states_300K_1e19_per_cm3": 1.4, "modelled_seebeck_coefficient_at_1e18_per_cm3_300K_microvolt_per_K": -400, "modelled_highest_power_factor_300K_microwatt_per_cm_K2": 6.4, "electronic_permittivity": 7.7, "static_permittivity": 14.0, "highest_phonon_energy_meV": 40}, "ground_state": {"method": "r²SCAN", "program": "our DFT code", "energy_above_hull_meV_per_atom": 0, "magnetic_order": "none"}, "notes_on_the_results": {"notes": ["The electrons lie in two valleys near k = (0, 0.29, 0) in the cell's reciprocal vectors. The band's next minimum is 0.38 eV further from the gap, in two valleys near k = (0.35, 0, 0) in the cell's reciprocal vectors. The valleys' places and number are PBEsol's.", "The permittivities are PBEsol's, with its gap widened by 0.86 eV, as much as HSE06 widens it between PBEsol's edges. 1/ε∞ − 1/ε₀, together with the polar phonons' energy, sets how strongly those of long wavelength scatter. At shorter wavelengths the scattering keeps more of PBEsol's own screening.", "The Seebeck coefficient and the power factor are from a model with these carriers alone, in which the conductivity is a power of the energy, fitted to the Boltzmann equation's solution. The power factor is the highest within the doping that the model covers, at about 2 × 10¹⁹ per cm³. The model leaves out scattering by dopants, screening by their carriers, and phonon drag. In our tests on 19 samples of seven crystals, within the doping that it covers, it gave 0.3 to 1.4 times the measured Seebeck coefficients, and typically 0.8 times. It gave 1.2 to 6 times four measured power factors. With a third as many wavevectors the power factor is 9% higher.", "With PBEsol's own bands (conductivity mass 0.37 mₑ) and electronic permittivity (9.2), the mobility would be about the same. With a third as many wavevectors for the carriers, the mobility is 18% higher, so a finer mesh would probably lower it further. That is for the mean. The coarser mesh gives 64 along a, 190 along b and 110 along c.", "The remaining notes are on the crystal's structure and ground state.", "The crystal's relaxation began in space group P2_1/c with 8 atoms in the primitive cell, and ended within 0.03 Å of the higher symmetry of space group Pnnm."]}, "run_times": {"this_property": ["ABINIT, PBEsol search for band valleys with its ground state (8 atoms): 3.9 min on 32 vCPUs (AMD EPYC).", "ABINIT, PBEsol DFPT electron–phonon coupling with its ground state and iterative Boltzmann mobilities (8 atoms, 32-point q-mesh, k-meshes up to 34×22×48 near the band edge): 31 min on 60 vCPUs (Intel Xeon)."]}}